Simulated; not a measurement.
{"formula": "Sr2PtZn3Al4", "space_group": "P-4m2", "property": "optical response and colour of a metal", "method": {"name": "r²SCAN", "program": "dft", "known_error": "In our tests on 21 metals, its reflectance near 633 nm missed the measured one by 4 percentage points in the median, but by 19 to 28 in copper, TiN and AuAl₂, and in an earlier test by 38 in VN."}, "notes": ["The spectrum is that of independent particles, without local fields or spin–orbit coupling. The free electrons' damping isn't calculated, but taken as 0.1 eV. The transitions between bands are smeared by 0.1 eV, and their lifetimes, which would smooth peaks and dips, are left out.", "A reflectance is a flat surface's at normal incidence, and the colour is that of its mirror reflection in daylight. They and ε are means over polarisations. The film is free-standing and has that mean ε, and the sunlight is AM1.5G. The sphere is far smaller than the wavelength, and a value for a range is a mean over photon energy. The dip is the lowest clear local minimum from 390 to 750 nm, and its place is only rough.", "The lowest plasmon is taken as the first energy at which ε₁ rises through zero with an ε₂ under 2, or under 5 if that zero is sharp. The strongest peak of energy loss can lie far higher. Over 8 eV ε₁ often grazes zero, so the plasmon can be many eV wide, and another zero could have counted. Its energy hasn't been tested against measurement."], "structure": {"cell": {"a": 4.327, "c": 10.893}, "sites": [["Sr", "2g", 0, 0.5, 0.2449], ["Pt", "1a", 0, 0, 0], ["Zn", "1b", 0.5, 0.5, 0], ["Zn", "2g", 0, 0.5, 0.638], ["Al", "1c", 0.5, 0.5, 0.5], ["Al", "1d", 0, 0, 0.5], ["Al", "2g", 0, 0.5, 0.8809]], "relaxed_in": "r²SCAN", "starting_structure": "a calculated one from the Alexandria database"}, "values": {"unscreened_plasma_energy_of_free_electrons_eV": 5.34, "least_unscreened_plasma_energy_over_polarisations_eV": 4.2, "polarisation_of_plasmon_and_onset": "across c", "lowest_plasmon_eV": 12.53, "interband_onset_eV": null, "reflectance_percent": {"450 nm": 55, "550 nm": 55, "633 nm": 61, "650 nm": 63}, "permittivity_at_633_nm": {"ε1": -7.0, "ε2": 16}, "dip_in_reflectance": {"wavelength_nm": 400, "reflectance_percent": 48}, "interband_ε2": {"0.5 eV": 85, "0.75 eV": 40, "1 eV": 24, "1.25 eV": 16, "1.5 eV": 18, "2 eV": 16, "3 eV": 9.9, "5 eV": 5.0}, "plasmonic_quality_−ε1/ε2_at_633_nm": 0.43, "colour_CIELAB": {"L*": 80, "a*": 3, "b*": 3, "C*": 4}, "sunlight_absorbed_by_an_opaque_piece_percent": 35, "daylight_through_a_10_nm_film_percent": 29, "width_of_hyperbolic_range_eV": 0.0, "absorption_of_a_small_sphere_in_water_um2_per_um3": {"400 to 700 nm": 21, "700 to 1350 nm": 5.7}, "mean_interband_ε2_from_800_to_2500_nm": 31}, "ground_state": {"method": "r²SCAN", "program": "dft", "energy_above_hull_meV_per_atom": 84, "magnetic_order": "none"}, "notes_on_the_results": {"notes": ["The free electrons' plasma energy is 5.34 eV (5.8 across c and 4.2 along c). The plasmon is given for light polarised across c, where the crystal conducts best. With the transitions between bands, the lowest plasmon lies at 12.53 eV, where that polarisation's ε₁ rises through zero and ε₂, with the free electrons' part, is 0.60.", "For light polarised across c, the ε₂ of the transitions between bands is already over 1 at 0.3 eV, the lowest energy that is looked at, so no onset is given. A clear window, in which it stays under 1 just above the plasmon, is looked for only where the plasmon lies under 5 eV.", "At 633 nm, depending on the polarisation, it reflects 62% across c and 59% along c, a contrast of 3 points.", "The absorption of a small sphere of it in water has no strong, clear peak between 0.5 and 5 eV, but rises to 115 μm² per μm³ by 5 eV. The sphere's plasmon needs ε₁ near −3.5 and a small ε₂.", "From 2.77 eV to 3.27 eV, ε₁ is negative for one polarisation and positive for another, and that is the widest of several such stretches. But to count as hyperbolic it has to be larger in size than ε₂ in both, and no such range is 0.05 eV wide. Within that stretch it comes nearest at 3.16 eV, where ε is −3.6 + 10i across c and 0.79 + 11i along c."]}, "run_times": {"this_property": ["r²SCAN single point with independent-particle optics (10 atoms, 294 k-points, 147-point k-mesh for the optics, 120 bands, k·p interpolation between the k-points): 73 s on 4 vCPUs (AMD EPYC)."]}}